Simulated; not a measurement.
{"formula": "Nb3Al", "space_group": "Pm-3n", "property": "cell", "units": {"volume": "Å³ per atom", "a": "Å"}, "notes": ["A calculated cell leaves out zero-point and thermal expansion, unless its method names them.", "The starting structure is a calculated one from the Materials Project, with 8 atoms in the primitive cell.", "Each ground state has the lowest of a few collinear magnetic orders, which needn't be the real crystal's.", "A method without structure_from relaxed the crystal itself. Its time sums all of its runs on this crystal, with any search of magnetic orders. A method with structure_from starts from that ground state, whose runs its time leaves out, and so does one with relaxed_again_from, which then relaxes the crystal by its own method. Runs on elements and free atoms, which many crystals share, are mostly left out too. Machines differ, so like runs' times can differ severalfold. K-points are counted before symmetry."], "calculated": {"learned potentials": [{"method": "MACE-MPA-0 (a learned potential that was trained on PBE), at its own relaxed structure and not DFT's", "program": "UPET 0.3.1; MACE 0.3.16; ASE 3.30", "calculation": "a look by learned potentials", "values": {"volume": 17.64}, "vCPU_hours": 0.23, "longest_run": "The learned potentials MACE-MPA-0, PET-MAD, PET-OMat and PET-OMATPES, relaxation in each (30 atoms): 32 s on 4 vCPUs (AMD EPYC)", "time_is_shared_with": ["PET-MAD", "PET-OMATPES", "PET-OMat"]}, {"method": "PET-MAD (a learned potential that was trained on r²SCAN), at its own relaxed structure and not DFT's", "program": "UPET 0.3.1; MACE 0.3.16; ASE 3.30", "calculation": "a look by learned potentials", "values": {"volume": 17.52}, "vCPU_hours": 0.23, "longest_run": "The learned potentials MACE-MPA-0, PET-MAD, PET-OMat and PET-OMATPES, relaxation in each (30 atoms): 32 s on 4 vCPUs (AMD EPYC)", "time_is_shared_with": ["PET-OMATPES", "PET-OMat", "MACE-MPA-0"]}, {"method": "PET-OMat (a learned potential that was trained on PBE), at its own relaxed structure and not DFT's", "program": "UPET 0.3.1; MACE 0.3.16; ASE 3.30", "calculation": "a look by learned potentials", "values": {"volume": 17.71}, "vCPU_hours": 0.23, "longest_run": "The learned potentials MACE-MPA-0, PET-MAD, PET-OMat and PET-OMATPES, relaxation in each (30 atoms): 32 s on 4 vCPUs (AMD EPYC)", "time_is_shared_with": ["PET-MAD", "PET-OMATPES", "MACE-MPA-0"]}, {"method": "PET-OMATPES (a learned potential that was trained on r²SCAN), at its own relaxed structure and not DFT's", "program": "UPET 0.3.1; MACE 0.3.16; ASE 3.30", "calculation": "a look by learned potentials", "values": {"volume": 17.63}, "vCPU_hours": 0.23, "longest_run": "The learned potentials MACE-MPA-0, PET-MAD, PET-OMat and PET-OMATPES, relaxation in each (30 atoms): 32 s on 4 vCPUs (AMD EPYC)", "time_is_shared_with": ["PET-MAD", "PET-OMat", "MACE-MPA-0"]}], "the local density approximation": [{"method": "LDA", "program": "our DFT code", "values": {"volume": 16.64, "a": 5.106}, "magnetic_order": "none", "vCPU_hours": 0.13, "longest_run": "Our DFT code, LDA single point (16 atoms, 128 k-points, spin-polarised, light settings): 17 s on 4 vCPUs (Intel Xeon)"}], "GGAs": [{"method": "AM05", "program": "VASP 6.6.1", "values": {"volume": 16.96, "a": 5.138}, "magnetic_order": "none"}, {"method": "BLYP", "program": "our DFT code", "values": {"volume": 18.18, "a": 5.259}, "magnetic_order": "none", "vCPU_hours": 0.18, "longest_run": "Our DFT code, BLYP single point (16 atoms, 128 k-points, spin-polarised, light settings): 27 s on 4 vCPUs (Intel Xeon)"}, {"method": "PBE", "program": "VASP 6.6.1", "values": {"volume": 17.53, "a": 5.196}, "magnetic_order": "none"}, {"method": "PBE", "program": "our DFT code", "values": {"volume": 17.55, "a": 5.197}, "magnetic_order": "none", "vCPU_hours": 0.18, "longest_run": "Our DFT code, PBE single point (16 atoms, 128 k-points, spin-polarised, light settings): 27 s on 4 vCPUs (Intel Xeon)"}, {"method": "PBEsol", "program": "our DFT code", "values": {"volume": 17.01, "a": 5.144}, "magnetic_order": "none", "vCPU_hours": 0.14, "longest_run": "Our DFT code, PBEsol single point (16 atoms, 128 k-points, spin-polarised, light settings): 16 s on 4 vCPUs (Intel Xeon)"}, {"method": "PBEsol", "program": "VASP 6.6.1", "values": {"volume": 17.0, "a": 5.142}, "magnetic_order": "none"}, {"method": "revPBE", "program": "our DFT code", "values": {"volume": 17.77, "a": 5.219}, "magnetic_order": "none", "vCPU_hours": 0.11, "longest_run": "Our DFT code, revPBE single point (16 atoms, 128 k-points, spin-polarised, light settings): 14 s on 4 vCPUs (AMD EPYC)"}, {"method": "RPBE", "program": "our DFT code", "values": {"volume": 17.85, "a": 5.227}, "magnetic_order": "none", "vCPU_hours": 0.12, "longest_run": "Our DFT code, RPBE single point (16 atoms, 128 k-points, spin-polarised, light settings): 14 s on 4 vCPUs (AMD EPYC)"}], "GGAs with dispersion forces": [{"method": "BEEF-vdW", "program": "VASP 6.6.1", "values": {"volume": 17.58, "a": 5.201}, "magnetic_order": "none"}, {"method": "optB86b-vdW", "program": "VASP 6.6.1", "values": {"volume": 17.25, "a": 5.167}, "magnetic_order": "none"}, {"method": "optB88-vdW", "program": "VASP 6.6.1", "values": {"volume": 17.47, "a": 5.189}, "magnetic_order": "none"}, {"method": "PBE+D3", "program": "our DFT code", "values": {"volume": 16.9, "a": 5.132}, "magnetic_order": "none", "vCPU_hours": 0.1, "longest_run": "Our DFT code, PBE+D3 single point (16 atoms, 128 k-points, spin-polarised, light settings): 12 s on 4 vCPUs (AMD EPYC)"}, {"method": "rev-vdW-DF2", "program": "VASP 6.6.1", "values": {"volume": 17.27, "a": 5.17}, "magnetic_order": "none"}, {"method": "revPBE+D3", "program": "our DFT code", "values": {"volume": 16.55, "a": 5.097}, "magnetic_order": "none", "vCPU_hours": 0.16, "longest_run": "Our DFT code, revPBE+D3 single point (16 atoms, 128 k-points, spin-polarised, light settings): 24 s on 4 vCPUs (Intel Xeon)"}, {"method": "rVV10", "program": "VASP 6.6.1", "values": {"volume": 17.83, "a": 5.225}, "magnetic_order": "none"}, {"method": "vdW-DF-cx", "program": "VASP 6.6.1", "values": {"volume": 17.1, "a": 5.152}, "magnetic_order": "none"}, {"method": "vdW-DF2", "program": "VASP 6.6.1", "values": {"volume": 18.47, "a": 5.287}, "magnetic_order": "none"}, {"method": "vdW-DF3-opt2", "program": "VASP 6.6.1", "values": {"volume": 17.22, "a": 5.165}, "magnetic_order": "none"}], "meta-GGAs": [{"method": "LAK", "program": "VASP 6.6.1", "values": {"volume": 18.13, "a": 5.254}, "magnetic_order": "ferromagnetic, undecided"}, {"method": "MS2", "program": "VASP 6.6.1", "values": {"volume": 17.22, "a": 5.164}, "magnetic_order": "none"}, {"method": "OFR2", "program": "VASP 6.6.1", "values": {"volume": 17.25, "a": 5.167}, "magnetic_order": "none"}, {"method": "revTPSS", "program": "VASP 6.6.1", "values": {"volume": 17.15, "a": 5.158}, "magnetic_order": "none"}, {"method": "r²SCAN", "program": "our DFT code", "values": {"volume": 17.42, "a": 5.184}, "magnetic_order": "none", "vCPU_hours": 0.19, "longest_run": "Our DFT code, r²SCAN single point (8 atoms, 256 k-points, spin-polarised, light settings): 24 s on 4 vCPUs (Intel Xeon Platinum 8259CL)"}, {"method": "r²SCAN", "program": "VASP 6.6.1", "values": {"volume": 17.38, "a": 5.181}, "magnetic_order": "none"}, {"method": "r²SCAN", "program": "ABINIT 10.8.3", "values": {"volume": 17.39, "a": 5.182}, "magnetic_order": "none"}, {"method": "r²SCAN+D3", "program": "our DFT code", "values": {"volume": 17.13, "a": 5.155}, "magnetic_order": "none", "vCPU_hours": 0.25, "longest_run": "Our DFT code, r²SCAN+D3 single point (16 atoms, 128 k-points, spin-polarised, light settings): 15 s on 4 vCPUs (AMD EPYC)"}, {"method": "r²SCAN+D4", "program": "our DFT code", "values": {"volume": 17.32, "a": 5.174}, "magnetic_order": "none", "vCPU_hours": 0.36, "longest_run": "Our DFT code, r²SCAN+D4 single point (16 atoms, 128 k-points, spin-polarised, light settings): 29 s on 4 vCPUs (AMD EPYC)"}, {"method": "r²SCAN+rVV10", "program": "our DFT code", "values": {"volume": 17.3, "a": 5.172}, "magnetic_order": "none", "vCPU_hours": 0.42, "longest_run": "Our DFT code, r²SCAN+rVV10 relaxation (8 atoms, 7×7×7 k-mesh, spin-polarised, 6 steps): 17 s on 16 vCPUs (Intel Xeon)"}, {"method": "r²SCAN-L", "program": "VASP 6.6.1", "values": {"volume": 17.42, "a": 5.185}, "magnetic_order": "none"}, {"method": "SCAN", "program": "VASP 6.6.1", "values": {"volume": 17.31, "a": 5.173}, "magnetic_order": "ferromagnetic, too faint to trust"}], "hybrid functionals": [{"method": "B3LYP", "program": "our DFT code", "values": {"volume": 17.66, "a": 5.208}, "magnetic_order": "none", "vCPU_hours": 2.0, "longest_run": "Our DFT code, B3LYP relaxation (8 atoms, 5×5×5 k-mesh, 5 steps): 3.6 min on 16 vCPUs (Intel Xeon)"}, {"method": "HSE06", "program": "our DFT code", "values": {"volume": 17.18, "a": 5.16}, "magnetic_order": "none", "vCPU_hours": 1.2, "longest_run": "Our DFT code, HSE06 single point (8 atoms, 5×5×5 k-mesh, spin-polarised): 2.2 min on 16 vCPUs (AMD EPYC)"}, {"method": "HSE06", "program": "VASP 6.6.1", "values": {"volume": 17.25, "a": 5.167}, "magnetic_order": "ferromagnetic"}, {"method": "HSE06+D3", "program": "our DFT code", "values": {"volume": 16.36, "a": 5.077}, "magnetic_order": "none", "vCPU_hours": 1.2, "longest_run": "Our DFT code, HSE06+D3 relaxation (8 atoms, 5×5×5 k-mesh, 5 steps): 72 s on 16 vCPUs (Intel Xeon)"}, {"method": "HSEsol", "program": "our DFT code", "values": {"volume": 16.86, "a": 5.128}, "magnetic_order": "none", "vCPU_hours": 1.2, "longest_run": "Our DFT code, HSEsol single point (8 atoms, 5×5×5 k-mesh, spin-polarised): 80 s on 16 vCPUs (Intel Xeon)"}, {"method": "PBE0", "program": "our DFT code", "values": {"volume": 17.14, "a": 5.157}, "magnetic_order": "none", "vCPU_hours": 1.8, "longest_run": "Our DFT code, PBE0 single point (8 atoms, 5×5×5 k-mesh, spin-polarised): 3.0 min on 16 vCPUs (Intel Xeon)"}, {"method": "r²SCAN0", "program": "our DFT code", "values": {"volume": 17.41, "a": 5.183}, "magnetic_order": "ferromagnetic", "vCPU_hours": 3.1, "longest_run": "Our DFT code, r²SCAN0 single point (8 atoms, 5×5×5 k-mesh, spin-polarised): 3.0 min on 16 vCPUs (Intel Xeon)"}, {"method": "r²SCANh", "program": "our DFT code", "values": {"volume": 17.27, "a": 5.17}, "magnetic_order": "none", "vCPU_hours": 2.8, "longest_run": "Our DFT code, r²SCANh relaxation (8 atoms, 5×5×5 k-mesh, spin-polarised, 4 steps): 7.0 min on 16 vCPUs (Intel Xeon)"}]}}